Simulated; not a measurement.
{"formula": "Ce2Rh3Be", "space_group": "R-3m", "property": "electric field gradients and quadrupole couplings", "method": {"name": "r²SCAN", "program": "dft", "known_error": "In our tests on 74 crystals, none a known magnet or with a U, 83 quadrupole couplings lay typically 10% from the measured ones, but small ones can be far off, and in four salts with nearly degenerate d orbitals Fe's Mössbauer splittings were mostly 1.6 to 3 times too large."}, "notes": ["The gradients are for atoms at rest. Vzz is the tensor's principal value of largest size. A coupling is the size of eQVzz/h, for the isotope's tabulated quadrupole moment Q (Stone, IAEA, INDC(NDS)-0833, 2021).", "Spin–orbit coupling is left out, which can move the gradients at and beside Ce. In our tests it moved some heavy elements' by next to nothing, and Bi's in Bi₂Se₃ by over half.", "The gradients are those of the magnetic state, whose order, uneven filling of the orbitals or slight distortion can give a site a gradient or an asymmetry that the structure's symmetry forbids. Where it makes a site's atoms differ, the largest is given. An NQR line leaves out the hyperfine field of that order, which would split it.", "The remaining notes are on the crystal's structure and ground state.", "r²SCAN leaves the 4f electron of trivalent Ce at the Fermi level, which can make an insulator a metal. A partly filled 4f shell has several states in r²SCAN, and a calculation can end in one that is up to 0.1 eV per atom above the lowest.", "r²SCAN can give a metal moments that are too large, or that the real one lacks, and can choose the wrong order."], "caution": "Some of these results are doubtful; see the notes after them.", "values": {"sites": {"Ce": {"Vzz_1e21_V_per_m2": null}, "Rh": {"Vzz_1e21_V_per_m2": 18.5, "asymmetry": 0.5}, "Be": {"Vzz_1e21_V_per_m2": -0.39, "asymmetry": 0.0, "Vzz_axis": "along c", "isotope": "9Be", "quadrupole_coupling_size_MHz": 0.494, "highest_NQR_line_MHz": 0.247}}}, "structure": {"cell": {"a": 5.607, "c": 11.174}, "sites": [["Ce", "6c", 0, 0, 0.3685], ["Rh", "9d", 0.5, 0, 0.5], ["Be", "3a", 0, 0, 0]], "relaxed_in": "r²SCAN", "starting_structure": "a calculated one from the Alexandria database"}, "ground_state": {"method": "r²SCAN", "program": "dft", "energy_above_hull_meV_per_atom": 0, "magnetic_order": "ferromagnetic", "kind_of_order_is_decided_in_this_method": false}, "notes_on_the_results": {"notes": ["In 10²¹ V/m², Vzz comes out as +10.0 (asymmetry 0.00) at Ce. That isn't given as a value, since the f shell may be partly filled, and this calculation can't be relied on for which of its orbitals are filled.", "At Rh, a coarser mesh of k-points may change the gradient by up to a quarter, or by 0.04 × 10²¹ V/m² where it is small.", "The remaining notes are on the crystal's structure and ground state.", "The magnetic order is undecided, since the lowest states are too close to rank with confidence."]}, "run_times": {"this_property": ["r²SCAN single point with electric field gradients, 2 runs (6 atoms, spin-polarised): 2.8 min (13×13×13 k-mesh) and 3.2 min (17×17×17 k-mesh) on 16 vCPUs (Intel Xeon)."]}}